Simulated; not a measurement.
{"formula": "C8H24Cl4N2Pd", "space_group": "P4_2/mnm", "property": "band gap", "method": {"name": "HSE06, without phonons or spin–orbit coupling, but for the values that name the coupling", "program": "dft", "known_error": ""}, "notes": ["If this gap lies between the filled and the empty d levels of Pd, excitations within that shell can absorb light far below it."], "structure": {"cell": {"a": 8.684, "c": 10.849}, "sites": [["N", "4d", 0, 0.5, 0.25], ["H", "16k", 0.0167, 0.67, 0.387], ["H", "16k", 0.0664, 0.6635, 0.1171], ["H", "16k", 0.119, 0.2914, 0.268], ["Pd", "2a", 0, 0, 0], ["C", "16k", 0.0727, 0.3794, 0.3288], ["Cl", "4e", 0, 0, 0.2128], ["Cl", "4f", 0.1896, 0.1896, 0]], "relaxed_in": "r²SCAN+rVV10", "starting_structure": "a measured one from the Crystallography Open Database"}, "values": {"band_gap_eV": 3.44, "gap_type": "direct", "valence_top_at": "Γ", "conduction_bottom_at": "Γ", "least_direct_gap_eV": 3.44, "band_gap_with_spin_orbit_eV": 3.39}, "ground_state": {"method": "r²SCAN+rVV10", "program": "dft", "energy_above_hull_meV_per_atom": 102, "band_gap_eV": 2.08, "magnetic_order": "none"}, "notes_on_the_results": {"notes": ["The gap with spin–orbit coupling is HSE06's, less the 0.05 eV that the coupling takes from the gap in r²SCAN on this structure.", "The remaining notes are on the crystal's structure and ground state.", "Its volume ends 8% smaller than in the measured structure from which it began. The calculation leaves out thermal and zero-point expansion."]}, "run_times": {"this_property": ["HSE06 single point with band energies (78 atoms, 3×3×3 k-mesh, bands at 5 k-points): 55 s on 32 vCPUs (Intel Xeon).", "r²SCAN single point, 2 runs (78 atoms): 9 s (3×3×3 k-mesh) and 22 s (54 k-points) on 16 vCPUs.", "r²SCAN single point with band energies, 2 runs (78 atoms, 3×3×3 k-mesh): 11 s (bands at 6 k-points) and 16 s (bands at 16 k-points) on 16 vCPUs (AMD EPYC).", "r²SCAN+SOC single point with band energies (78 atoms, 3×3×3 k-mesh, with a search for the band edges over many further k-points): 30 s on 16 vCPUs (Intel Xeon).", "Together these used 53 vCPU-minutes.", "Of these, the runs added for a study of the band edges with spin–orbit coupling (methods run: r²SCAN, r²SCAN+SOC) used 23 vCPU-minutes.", "A calculation may also rest on runs that weren't added for it."]}}